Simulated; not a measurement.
{"film": "amorphous La₂Hf₂O₇", "guest": "Ta", "charge": "0", "method": "Plane-wave PAW DFT in our DFT code, at Γ, in fixed periodic cells with one added atom of the guest. Many starts were proposed by a learned potential, and r²SCAN found every structure here, with a cutoff of 330 eV, coarse grids and a held total spin. Energies are single points at those structures, with a free spin and the program's search for lower electronic states, in r²SCAN, r²SCAN+rVV10 and PBEsol at 570 eV, and in HSE06 and DD-PBE0 at 510 eV. (The cutoffs are smooth, and the program's warnings quote their upper ends, 10% higher.) Another method may prefer another site, spin or path than r²SCAN's. DD-PBE0 is PBE0 with 1/ε∞ of exact exchange, here 0.24. A full shell with a wide gap was tested for a magnetic state only in r²SCAN. There is no spin–orbit coupling, and no thermal or zero-point term. A cell's highest filled and lowest empty Kohn–Sham levels are given where they lie at the guest, shifted for its images, which can put them outside the gap.", "cells": "The film is modelled by 6 periodic cells, with no surface, which were chosen from 8 for a low energy and a wide gap. First the learned potential PET-MAD-S 1.6 quenched them from the melt at a median rate of about 80 K/ps, with springs to keep hot anions from pairing. r²SCAN, in an earlier build of our DFT code, then aged each by keeping whichever of over 100 local disturbances lowered it, and r²SCAN+rVV10 relaxed it to zero stress. This record uses 2 of them.", "check_against_measurements": "This film and charge haven't been checked. In the method's main check, which it missed, singly charged ions' barriers in SiO₂ and As₂Se₃ were about a quarter too low. Six looser comparisons were from 56% too low to 31% too high, and four disputed or doubtful measurements were missed by factors of 2 to 9.", "known_errors": "Cells' barriers scatter by a median 21% of their mean. A missed chain leaves a barrier too high, and a missed site too low. Searched twice as hard from another seed, 11 barriers under 2.8 eV moved by a mean of 7% (37% at worst). Higher ones are usually too high: 11 moved by a mean of 12% (39% at worst), mostly downwards. The RPA, at r²SCAN's structures, differed from 113 full shells' barriers by a mean of 4%, and VASP's r²SCAN from 14 barriers by 1%. In cells four times as large, 9 barriers at charge +1 moved by a mean of 1.4%, and 3 other saddles weren't found again. Real films have rarer and deeper traps, and other defects, than a few small cells do.", "film_alone": {"atoms_in_a_cell": {"Hf": 20, "La": 20, "O": 70}, "density_g_per_cm3": 7.73, "r²SCAN_permittivity_at_Γ_as_a_median_of_three_cells": {"static": 21.91, "optical": 4.13}, "gap_at_Γ_eV": {"r²SCAN": 4.1, "r²SCAN+rVV10": 4.03, "PBEsol": 3.6, "HSE06": 5.19, "DD-PBE0": 5.84}}, "definitions": "A cell's barrier is the highest top on the lowest chain of hops found that takes the guest from its lowest site to a site at least 10 Å away, and counts from the lowest site. The search, in r²SCAN, pulled the guest from the low sites in many directions, ran elastic bands between some of them, converged the saddles that mattered, and relaxed to both sides of each. The other methods were run only at the first site and r²SCAN's one or two highest tops, so they can miss their own highest. It's that atom's own barrier, with no field and no other defect. The charge is the whole cell's, and the barrier has no correction for its images. The film's strain energy is that of its atoms as they stand, with the guest taken away, over the untouched film. Its lasting change compares the last site with the first, each emptied and relaxed. Two of the film's atoms count as bonded up to 0.33 Å over their covalent radii's sum, unless both are Si, Ge, B or P and they share two or more N, O or C neighbours. A bond is listed as broken or made only if their distance also changes by over 0.5 Å, and a metal's contacts with metals, Si or Ge aren't listed.", "this_charge's_mean_energy_over_the_stablest_at_mid-gap_eV": {"r²SCAN": 5.91, "HSE06": 6.97}, "mean_barrier_eV": {"r²SCAN": 2.73, "r²SCAN+rVV10": 2.76, "PBEsol": 2.54, "HSE06": 2.68, "DD-PBE0": 2.71}, "methods_spread_percent_of_r²SCAN's": 8, "methods_agree_on_the_cells'_order": true, "rates": {"about": "log₁₀ of the rate a second of such a move, from each method's mean barrier, with an assumed prefactor of 10¹³ a second, no field, and the film and the charge unchanged. An error of 0.2 eV is 1.5 powers of ten at 400 °C.", "100 °C": {"r²SCAN": -23.9, "r²SCAN+rVV10": -24.3, "PBEsol": -21.3, "HSE06": -23.2, "DD-PBE0": -23.6, "r²SCAN's_slowest_and_fastest_cells": [-37.7, -10.0]}, "400 °C": {"r²SCAN": -7.4, "r²SCAN+rVV10": -7.7, "PBEsol": -6.0, "HSE06": -7.1, "DD-PBE0": -7.3, "r²SCAN's_slowest_and_fastest_cells": [-15.1, 0.2]}}, "by_cell": {"cell 1": {"search": "6 paths that a learned potential proposed, 206 pulls and 10 bands met 128 sites and 31 converged saddles, in 9,721 force calls, of which the last 3,647 gained little or nothing.", "barrier_eV": {"r²SCAN": 1.7, "r²SCAN+rVV10": 1.69, "PBEsol": 1.8, "HSE06": 1.79, "DD-PBE0": 1.79}, "r²SCAN": {"lowest_site": {"film's_bonds_changed": {"broken": {"Hf–O": 1, "La–O": 3}, "made": {"La–O": 4}}, "neighbours_Å": "O 1.94, O 1.96, O 2.10, O 2.11, La 3.28", "guest's_Bader_charge_e": 1.34, "cell's_moment_μB": 1.0, "guest's_Hirshfeld_moment_μB": 0.33, "film's_strain_energy_eV": 6.63, "atoms_within_3.6_Å_of_the_guest_xyz": "O 0.77 1.29 -1.23; O -1.48 -0.42 1.21; O -1.55 -0.03 -1.41; O 1.37 0.21 1.60; La 1.14 2.55 1.27; Hf -2.92 -0.99 -0.29; O -1.71 -2.70 0.20; Hf 2.82 -1.10 1.05; La 0.60 -2.99 -1.18; O 3.24 -0.09 -0.68; Hf -1.91 1.07 2.61"}, "highest_top": {"distance_from_the_lowest_site_Å": 7.2, "film's_bonds_changed_since_then": {"broken": {"La–O": 5}, "made": {"Hf–O": 1, "La–O": 5}}, "neighbours_Å": "O 1.95, O 1.95, O 2.58, La 2.89", "guest's_Bader_charge_e": 0.64, "cell's_moment_μB": 1.0, "guest's_Hirshfeld_moment_μB": 0.59, "highest_filled_level": {"over_the_film's_valence_edge_eV": 3.23, "share_on_the_guest": 0.54}, "lowest_empty_level": {"over_the_film's_valence_edge_eV": 4.21, "share_on_the_guest": 0.31}, "film's_strain_energy_eV": 3.55, "atoms_within_3.6_Å_of_the_guest_xyz": "O 1.09 0.89 -1.35; O -0.40 -0.76 1.75; O -0.58 2.45 0.55; La -1.28 1.64 -2.01; La 2.97 -0.17 -0.12; O 2.21 1.50 1.73; O -2.65 1.02 1.83; La 0.66 0.94 3.24; La -2.74 -1.38 1.75"}, "hops": [{"top_eV": 1.58, "neighbours_at_the_top_Å": "O 1.89, O 2.13, O 2.87, O 2.94, La 3.15", "next_site_eV": 0.82, "neighbours_there_Å": "O 1.93, O 2.04, O 2.31, O 2.45, La 2.99", "guest_moves_Å": 2.9, "film's_largest_move_Å": 1.5, "lesser_sites_passed": 4}, {"top_eV": 1.33, "neighbours_at_the_top_Å": "O 1.91, O 1.99, O 2.96, Hf 3.00, La 3.14", "next_site_eV": 0.31, "neighbours_there_Å": "O 1.92, O 2.01, O 2.08, O 2.27", "guest_moves_Å": 2.6, "film's_largest_move_Å": 1.6, "lesser_sites_passed": 6}, {"top_eV": 1.7, "neighbours_at_the_top_Å": "O 1.95, O 1.95, O 2.58, La 2.89", "next_site_eV": 0.32, "neighbours_there_Å": "O 1.94, O 1.95, O 1.97, Hf 2.99", "guest_moves_Å": 4.9, "film's_largest_move_Å": 1.3, "lesser_sites_passed": 9}, {"top_eV": 1.12, "neighbours_at_the_top_Å": "O 1.87, O 1.98, O 2.83, O 2.87", "next_site_eV": 0.47, "neighbours_there_Å": "O 1.93, O 2.06, O 2.20", "guest_moves_Å": 2.2, "film's_largest_move_Å": 0.9, "lesser_sites_passed": 2}, {"top_eV": 1.29, "neighbours_at_the_top_Å": "O 1.92, O 2.07, O 2.23, La 3.41", "next_site_eV": 0.75, "neighbours_there_Å": "O 1.94, O 2.02, O 2.03, La 3.25, La 3.43", "guest_moves_Å": 2.1, "film's_largest_move_Å": 2.0, "lesser_sites_passed": 3}, {"top_eV": 1.54, "neighbours_at_the_top_Å": "O 1.98, O 2.05, O 2.16, O 2.26, La 2.75, La 2.99, La 4.08", "next_site_eV": 1.24, "neighbours_there_Å": "O 1.97, O 2.11, O 2.11, O 2.26, O 2.35, La 2.88, La 2.95", "guest_moves_Å": 1.7, "film's_largest_move_Å": 1.8, "lesser_sites_passed": 2}], "film's_bonds_changed_at_the_end": {"broken": {"Hf–O": 1, "La–O": 4}, "made": {"Hf–O": 1, "La–O": 4}}, "lasting_change_in_the_film_eV": 0.0}}, "cell 2": {"search": "19 paths that a learned potential proposed, 655 pulls and 33 bands met 526 sites and 100 converged saddles, in 46,281 force calls, of which the last 5,313 gained little or nothing. It had gone on from a lower site that was found after it first ended.", "barrier_eV": {"r²SCAN": 3.75, "r²SCAN+rVV10": 3.83, "PBEsol": 3.28, "HSE06": 3.57, "DD-PBE0": 3.63}, "r²SCAN": {"lowest_site": {"film's_bonds_changed": {"broken": {"Hf–O": 2, "La–O": 19}, "made": {"Hf–O": 1, "La–O": 18}}, "neighbours_Å": "O 1.89, O 1.96, O 2.06, O 2.80, O 2.91, La 3.47", "guest's_Bader_charge_e": 1.2, "cell's_moment_μB": 1.0, "film's_strain_energy_eV": 4.09, "atoms_within_3.6_Å_of_the_guest_xyz": "O -1.73 -0.74 0.22; O 0.75 0.39 1.77; O 1.08 1.20 -1.28; O 2.64 -0.91 -0.11; O -1.24 0.12 -2.63; Hf -0.85 2.07 -1.95; Hf 2.36 -0.26 -2.02; Hf 1.02 -1.42 2.77; O -2.54 2.24 -0.62; La -0.85 -2.36 -2.36; La -1.08 3.08 1.18; O -0.98 -1.91 2.75; Hf 1.92 -2.97 -0.37; Hf -2.74 -0.85 2.13"}, "highest_top": {"distance_from_the_lowest_site_Å": 5.2, "film's_bonds_changed_since_then": {"broken": {"Hf–O": 1, "La–O": 22}, "made": {"Hf–O": 2, "La–O": 19}}, "neighbours_Å": "O 2.04, O 2.04, O 2.18, La 2.69, O 2.77, La 2.79", "guest's_Bader_charge_e": 1.12, "cell's_moment_μB": 1.0, "guest's_Hirshfeld_moment_μB": 0.55, "highest_filled_level": {"over_the_film's_valence_edge_eV": 3.15, "share_on_the_guest": 0.44}, "film's_strain_energy_eV": 5.55, "atoms_within_3.6_Å_of_the_guest_xyz": "O 1.65 -1.19 0.07; O -1.71 -1.11 -0.16; O -1.34 1.63 0.53; La 0.22 0.16 -2.67; O 2.18 1.30 1.12; La 0.93 -0.15 2.63; O -2.16 1.12 -1.88; Hf -3.16 0.44 -0.04; Hf -1.05 2.80 -1.26; O 2.60 1.51 -1.82; O -0.37 -1.97 2.98"}, "hops": [{"top_eV": 2.43, "neighbours_at_the_top_Å": "O 1.97, O 2.14, O 2.15, O 2.21, La 3.02", "next_site_eV": 1.36, "neighbours_there_Å": "O 2.00, O 2.03, O 2.16, O 2.17, Hf 2.71, La 2.93", "guest_moves_Å": 2.9, "film's_largest_move_Å": 2.2, "lesser_sites_passed": 6}, {"top_eV": 3.75, "neighbours_at_the_top_Å": "O 2.04, O 2.04, O 2.18, La 2.69, O 2.77, La 2.79", "next_site_eV": 1.22, "neighbours_there_Å": "O 1.91, O 1.93, O 2.14, La 3.44", "guest_moves_Å": 5.0, "film's_largest_move_Å": 1.7, "lesser_sites_passed": 8}, {"top_eV": 1.76, "neighbours_at_the_top_Å": "O 1.91, O 1.97, O 2.33, La 3.47", "next_site_eV": 1.13, "neighbours_there_Å": "O 1.95, O 1.97, O 2.21, O 2.24", "guest_moves_Å": 1.0, "film's_largest_move_Å": 1.8, "lesser_sites_passed": 2}, {"top_eV": 2.75, "neighbours_at_the_top_Å": "O 1.89, O 1.96, O 2.40, La 2.77", "next_site_eV": 1.62, "neighbours_there_Å": "O 1.89, O 1.90, O 1.99, Hf 2.76, La 3.93", "guest_moves_Å": 2.5, "film's_largest_move_Å": 1.8, "lesser_sites_passed": 1}, {"top_eV": 2.71, "neighbours_at_the_top_Å": "O 1.87, O 1.94, O 2.62, Hf 2.65", "next_site_eV": 1.3, "neighbours_there_Å": "O 2.07, O 2.07, O 2.12, O 2.19, O 2.76, La 2.93, La 2.93", "guest_moves_Å": 3.2, "film's_largest_move_Å": 1.8, "lesser_sites_passed": 2}, {"top_eV": 2.1, "top_is": "the highest point of a pull or a band, as no saddle converged", "neighbours_at_the_top_Å": "O 2.00, O 2.13, O 2.24, O 2.27, O 2.54, La 2.93", "next_site_eV": 2.05, "neighbours_there_Å": "O 2.05, O 2.12, O 2.14, O 2.19, O 2.78, La 2.81", "guest_moves_Å": 0.6, "film's_largest_move_Å": 0.8, "lesser_sites_passed": 1}], "film's_bonds_changed_at_the_end": {"broken": {"Hf–O": 1, "La–O": 18}, "made": {"Hf–O": 1, "La–O": 20}}, "lasting_change_in_the_film_eV": -0.34}}}, "doubts": ["Some of these results are doubtful; see the notes after them."], "notes_on_the_results": {"doubts": ["At the lowest site in cell 2, in r²SCAN, r²SCAN+rVV10, PBEsol, HSE06 and DD-PBE0, an electron lies in the film, away from the guest.", "In the single step over the highest top in cell 2, one of the film's atoms moves 1.4 Å, and the guest only 0.5 Å. That may be what frees the guest, or a lower chain may avoid it."]}, "run_times": ["further relaxations at one charge, in r²SCAN at the searches' cutoff, in our DFT code, 2 runs (111 atoms): 256 to 280 s each on one H100.", "a stretch of the search for hops, in r²SCAN at the searches' cutoff, in our DFT code, 8 runs (111 atoms): 1,109 to 4,319 s each on one H100.", "searches for saddles and their ends with a learned potential, and not DFT, 6 runs (111 atoms): 566 to 855 s each on one shared H100.", "saddles from proposed paths, in r²SCAN at the searches' cutoff, in our DFT code, 3 runs (111 atoms): 806 to 1,161 s each on one H100.", "single points in r²SCAN, with the search for lower states, in our DFT code, 8 runs (110 to 111 atoms): 135 to 2,639 s each on 8 vCPUs (AMD EPYC 9755).", "single points in r²SCAN, then r²SCAN+rVV10, then PBEsol, with the search for lower states, in our DFT code, 5 runs (111 atoms): 432 to 1,168 s each on 8 vCPUs (AMD EPYC 9755).", "single points in HSE06, then DD-PBE0, with the search for lower states, in our DFT code, 5 runs (111 atoms): 43 to 80 s each on one H100.", "relaxations of the film with the guest taken out, in r²SCAN at the searches' cutoff, in our DFT code, 3 runs (110 atoms): 355 to 861 s each on 4 vCPUs (AMD EPYC 9755).", "bands that could complete a lower chain, in r²SCAN at the searches' cutoff, in our DFT code (111 atoms): 142 s on one H100."]}